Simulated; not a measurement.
{"series": "Ions by the loss of Me from GaMe₃₋ₙ(OH)ₙ, in the gas", "what_changes": "the number of Me ligands that OH replaces, n", "about": "These values are gathered from the members' own records, and the series may have further members that aren't given here. A pair of members is compared in the methods that have both. The methods disagree on it if two put it in opposite orders, each by more than any stated margin, and it's otherwise too close to tell if one is within that margin. Signs are counted likewise. A percentage is null where the mean size is within the margin. Agreement between methods doesn't show that they're right.", "quantities": [{"quantity": "the threshold at 0 K of dissociative attachment, with the electron on what is lost, in eV", "methods_and_checks": ["A threshold is the least energy that an electron has to bring for the parts at rest, with no barrier or resonance calculated, and a negative one means that the step gives out energy. Single points in PySCF, in a triple-zeta basis with diffuse functions (quadruple zeta for CCSD(T)), on ωB97X-D3(BJ) structures, with a shared spin–orbit shift and, unless the value is vertical, zero-point energy. A member may never have been made. Each ion has the lowest form that any start reached. Other isomers weren't searched for, and may lie lower. Thresholds of attachment aren't checked against measurements."], "members": [{"member": "e⁻ + GaMe3 → GaMe2 + CH3⁻", "ωB97M-V": 3.18, "PBE0-D3(BJ)": 3.2, "r²SCAN-D4": 3.11, "B2GP-PLYP-D3(BJ)": 3.22, "CCSD(T)": 3.21}, {"member": "e⁻ + GaMe2(OH) → GaMe(OH) + CH3⁻", "ωB97M-V": 3.13, "PBE0-D3(BJ)": 3.15, "r²SCAN-D4": 3.04, "B2GP-PLYP-D3(BJ)": 3.18, "CCSD(T)": 3.16}, {"member": "e⁻ + GaMe(OH)2 → Ga(OH)2 + CH3⁻", "ωB97M-V": 3.19, "PBE0-D3(BJ)": 3.21, "r²SCAN-D4": 3.09, "B2GP-PLYP-D3(BJ)": 3.25, "CCSD(T)": 3.24}], "agreement": {"margin": 0.05, "all methods": {"on_each_member's_sign": {"agree": 3, "disagree": 0}, "on_each_pair's_order": {"agree": 0, "disagree": 0, "too_close_to_tell": 3}}, "PBE0-D3(BJ) against ωB97M-V": {"on_each_member's_sign": {"agree": 3, "disagree": 0}, "on_each_pair's_order": {"agree": 1, "disagree": 0, "too_close_to_tell": 2}, "mean_difference": 0.02, "mean_absolute_difference_as_percent_of_the_mean_size": 0.6, "mean_absolute_difference_in_changes_between_members_as_percent_of_their_mean_size": null}, "r²SCAN-D4 against ωB97M-V": {"on_each_member's_sign": {"agree": 3, "disagree": 0}, "on_each_pair's_order": {"agree": 0, "disagree": 0, "too_close_to_tell": 3}, "mean_difference": -0.0867, "mean_absolute_difference_as_percent_of_the_mean_size": 2.7, "mean_absolute_difference_in_changes_between_members_as_percent_of_their_mean_size": null}, "B2GP-PLYP-D3(BJ) against ωB97M-V": {"on_each_member's_sign": {"agree": 3, "disagree": 0}, "on_each_pair's_order": {"agree": 1, "disagree": 0, "too_close_to_tell": 2}, "mean_difference": 0.05, "mean_absolute_difference_as_percent_of_the_mean_size": 1.6, "mean_absolute_difference_in_changes_between_members_as_percent_of_their_mean_size": null}, "CCSD(T) against ωB97M-V": {"on_each_member's_sign": {"agree": 3, "disagree": 0}, "on_each_pair's_order": {"agree": 1, "disagree": 0, "too_close_to_tell": 2}, "mean_difference": 0.0367, "mean_absolute_difference_as_percent_of_the_mean_size": 1.2, "mean_absolute_difference_in_changes_between_members_as_percent_of_their_mean_size": null}}}, {"quantity": "the threshold at 0 K of dissociative ionisation, in eV", "methods_and_checks": ["A threshold is the least energy that an electron has to bring for the parts at rest, with no barrier or resonance calculated, and a negative one means that the step gives out energy. Single points in PySCF, in a triple-zeta basis with diffuse functions (quadruple zeta for CCSD(T)), on ωB97X-D3(BJ) structures, with a shared spin–orbit shift and, unless the value is vertical, zero-point energy. A member may never have been made. Each ion has the lowest form that any start reached. Other isomers weren't searched for, and may lie lower. The check that follows covers only the members that are marked as within it. On 16 measured thresholds of dissociative ionisation (of halomethanes, three hydrides and three carbonyls), ωB97M-V is off by a mean of 0.25 eV (2.1%), which passes the limit of 3% that was set beforehand, as do its trends."], "members": [{"member": "e⁻ + GaMe3 → GaMe2⁺ + CH3 + 2 e⁻", "ωB97M-V": 9.12, "PBE0-D3(BJ)": 9.04, "r²SCAN-D4": 8.98, "B2GP-PLYP-D3(BJ)": 9.05, "CCSD(T)": 9.22}, {"member": "e⁻ + GaMe2(OH) → GaMe(OH)⁺ + CH3 + 2 e⁻", "ωB97M-V": 9.87, "PBE0-D3(BJ)": 9.8, "r²SCAN-D4": 9.74, "B2GP-PLYP-D3(BJ)": 9.81, "CCSD(T)": 9.96}, {"member": "e⁻ + GaMe(OH)2 → Ga(OH)2⁺ + CH3 + 2 e⁻", "ωB97M-V": 11.02, "PBE0-D3(BJ)": 10.94, "r²SCAN-D4": 10.87, "B2GP-PLYP-D3(BJ)": 10.94, "CCSD(T)": 11.06}], "agreement": {"margin": 0.05, "all methods": {"on_each_member's_sign": {"agree": 3, "disagree": 0}, "on_each_pair's_order": {"agree": 3, "disagree": 0}}, "PBE0-D3(BJ) against ωB97M-V": {"on_each_member's_sign": {"agree": 3, "disagree": 0}, "on_each_pair's_order": {"agree": 3, "disagree": 0}, "mean_difference": -0.0767, "mean_absolute_difference_as_percent_of_the_mean_size": 0.8, "mean_absolute_difference_in_changes_between_members_as_percent_of_their_mean_size": 0.5}, "r²SCAN-D4 against ωB97M-V": {"on_each_member's_sign": {"agree": 3, "disagree": 0}, "on_each_pair's_order": {"agree": 3, "disagree": 0}, "mean_difference": -0.14, "mean_absolute_difference_as_percent_of_the_mean_size": 1.4, "mean_absolute_difference_in_changes_between_members_as_percent_of_their_mean_size": 1.1}, "B2GP-PLYP-D3(BJ) against ωB97M-V": {"on_each_member's_sign": {"agree": 3, "disagree": 0}, "on_each_pair's_order": {"agree": 3, "disagree": 0}, "mean_difference": -0.07, "mean_absolute_difference_as_percent_of_the_mean_size": 0.7, "mean_absolute_difference_in_changes_between_members_as_percent_of_their_mean_size": 1.1}, "CCSD(T) against ωB97M-V": {"on_each_member's_sign": {"agree": 3, "disagree": 0}, "on_each_pair's_order": {"agree": 3, "disagree": 0}, "mean_difference": 0.0767, "mean_absolute_difference_as_percent_of_the_mean_size": 0.8, "mean_absolute_difference_in_changes_between_members_as_percent_of_their_mean_size": 3.2}}}, {"quantity": "the threshold at 0 K of dissociative attachment, with the electron on what remains, in eV", "methods_and_checks": ["A threshold is the least energy that an electron has to bring for the parts at rest, with no barrier or resonance calculated, and a negative one means that the step gives out energy. Single points in PySCF, in a triple-zeta basis with diffuse functions (quadruple zeta for CCSD(T)), on ωB97X-D3(BJ) structures, with a shared spin–orbit shift and, unless the value is vertical, zero-point energy. A member may never have been made. Each ion has the lowest form that any start reached. Other isomers weren't searched for, and may lie lower. Thresholds of attachment aren't checked against measurements."], "members": [{"member": "e⁻ + GaMe3 → GaMe2⁻ + CH3", "ωB97M-V": 2.25, "PBE0-D3(BJ)": 2.24, "r²SCAN-D4": 2.09, "B2GP-PLYP-D3(BJ)": 2.24, "CCSD(T)": 2.22}, {"member": "e⁻ + GaMe2(OH) → GaMe(OH)⁻ + CH3", "ωB97M-V": 1.82, "PBE0-D3(BJ)": 1.83, "r²SCAN-D4": 1.67, "B2GP-PLYP-D3(BJ)": 1.83, "CCSD(T)": 1.81}, {"member": "e⁻ + GaMe(OH)2 → Ga(OH)2⁻ + CH3", "ωB97M-V": 1.15, "PBE0-D3(BJ)": 1.19, "r²SCAN-D4": 1.03, "B2GP-PLYP-D3(BJ)": 1.18, "CCSD(T)": 1.19}], "agreement": {"margin": 0.05, "all methods": {"on_each_member's_sign": {"agree": 3, "disagree": 0}, "on_each_pair's_order": {"agree": 3, "disagree": 0}}, "PBE0-D3(BJ) against ωB97M-V": {"on_each_member's_sign": {"agree": 3, "disagree": 0}, "on_each_pair's_order": {"agree": 3, "disagree": 0}, "mean_difference": 0.0133, "mean_absolute_difference_as_percent_of_the_mean_size": 1.1, "mean_absolute_difference_in_changes_between_members_as_percent_of_their_mean_size": 4.5}, "r²SCAN-D4 against ωB97M-V": {"on_each_member's_sign": {"agree": 3, "disagree": 0}, "on_each_pair's_order": {"agree": 3, "disagree": 0}, "mean_difference": -0.143, "mean_absolute_difference_as_percent_of_the_mean_size": 8.2, "mean_absolute_difference_in_changes_between_members_as_percent_of_their_mean_size": 3.6}, "B2GP-PLYP-D3(BJ) against ωB97M-V": {"on_each_member's_sign": {"agree": 3, "disagree": 0}, "on_each_pair's_order": {"agree": 3, "disagree": 0}, "mean_difference": 0.01, "mean_absolute_difference_as_percent_of_the_mean_size": 1.0, "mean_absolute_difference_in_changes_between_members_as_percent_of_their_mean_size": 3.6}, "CCSD(T) against ωB97M-V": {"on_each_member's_sign": {"agree": 3, "disagree": 0}, "on_each_pair's_order": {"agree": 3, "disagree": 0}, "mean_difference": 0.0, "mean_absolute_difference_as_percent_of_the_mean_size": 1.5, "mean_absolute_difference_in_changes_between_members_as_percent_of_their_mean_size": 6.4}}}]}